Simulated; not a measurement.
{"formula": "Nb2Pd3Se8", "space_group": "Pbam", "property": "point defect", "of": {"defect": "interstitial H"}, "method": {"name": "DD-RSH-CAM supercell at one k-point, with the atoms held where r²SCAN left them after a search in PBEsol, and corrected for its size", "program": "VASP 6.6.1, with our DFT code for the band gap and the permittivities, and pydefect 0.10.1 for the correction"}, "notes": ["Charges from +1 to −1 were calculated, in a supercell of 78 atoms whose images lie 10.8 Å apart. There, at one mean-value k-point, away from Γ, VASP relaxed twelve defect structures with PBEsol, and then, with r²SCAN, the best at each charge that the defect held. A relaxation stops, often at its first step in the second functional, once it is predicted to gain under 4 meV more in the first or 8 meV in the second, and that gain is counted. One that runs out of steps may have up to 50 meV left. The size correction (after Kumagai and Oba) uses a static permittivity of 12.9 to 19.2 by axis.", "VASP then ran DD-RSH-CAM on three of the defect's structures and on the perfect cell, with the atoms held. Those are the states that were stable in r²SCAN or might become so, and the hybrid hasn't tested any other charge. The valence-band top is the perfect cell's highest level, moved by r²SCAN's step from its k-point to the true top, and the gap of 1.0 eV is DD-RSH-CAM's by our DFT code. DD-RSH-CAM's share of exact exchange falls from 100% at short range to 8% at long range, which is the inverse of the crystal's electronic permittivity, and is half way between at 0.4 Å. Where a band edge is made of d levels whose shell isn't full, DD-RSH-CAM's gap can be far too wide: by 1 to 3 eV in the monoxides from MnO to NiO (Liu et al., 2020, J. Phys.: Condens. Matter 32, 015502). In our tests it is 0.7 eV too wide in TiO₂, whose shell is empty, and in LiCoO₂, whose cobalt has no moment, it is 6.5 eV where HSE06 gives 4.2.", "This method has missed carriers that trap themselves on low-spin Co in its oxides, so it may miss one on Pd here, and a level near a band edge may in truth be deeper.", "Only its likeliest places were calculated, so a lower one may have been missed. Only the nearest neighbours are listed, so longer bonds may be left out."], "caution": "Some of these results are doubtful; see the notes after them.", "structure": {"cell": {"a": 11.029, "b": 15.384, "c": 3.592}, "sites": [["Pd", "2a", 0, 0, 0], ["Pd", "4g", 0.1398, 0.2776, 0], ["Nb", "4h", 0.2, 0.8776, 0.5], ["Se", "4g", 0.0316, 0.8427, 0], ["Se", "4g", 0.2227, 0.0011, 0], ["Se", "4h", 0.0672, 0.3756, 0.5], ["Se", "4h", 0.2341, 0.7131, 0.5]], "relaxed_in": "r²SCAN", "starting_structure": "a calculated one from the Materials Project"}, "values": {"host_band_gap_eV": 1.0, "stable_charges": [1, 0], "transition_levels": [{"charges": "+1/0", "above_valence_band_eV": null, "below_conduction_band_eV": null}]}, "ground_state": {"method": "r²SCAN", "program": "our DFT code", "energy_above_hull_meV_per_atom": 0, "magnetic_order": "none"}, "notes_on_the_results": {"notes": ["A carrier that is widely spread in r²SCAN isn't shown to be localised in the hybrid. In so small a cell its exchange with itself and the size correction then make its level too deep, so that isn't settled.", "As the Fermi level rises through the gap, the defect's charge goes from +1 to 0. (+1/0) isn't settled, and came out 0.76 eV above the valence-band top and 0.24 eV below the conduction-band bottom. No negative state was found to be stable in the gap (though −1 misses by under 0.01 eV).", "Counting from the valence-band top, the study from r²SCAN's energies, in HSE06's gap of 1.0 eV, has (+1/0) at 0.88 eV. That puts (+1/0) 0.13 eV below HSE06's conduction-band bottom.", "At a charge of +1, it has 2 Pd at 1.72 Å. At a charge of 0, with one unpaired electron and 82% of the atoms' spin on two Pd and six Nb, it has 2 Pd at 1.73 Å.", "The remaining notes are on the crystal's structure and ground state.", "At its size, the gap in r²SCAN is typically 20 to 40% too narrow, by our tests, and can be under half the real one."], "on_the_method": {"known_error": "This sort of defect wasn't checked systematically, but donors' levels deeper than 0.1 eV were 0.4 eV from measured ones on average, and anion vacancies' 0.2 eV."}}, "run_times": {"this_property": ["Our DFT code, r²SCAN DFPT permittivity and Born charges with their ground state (26 atoms, 72 k-points, further k-points of its own for the field's response): 2.7 min on 16 vCPUs (AMD EPYC).", "Our DFT code, RPA@r²SCAN dielectric matrix at one q-point with its ground state (26 atoms, 3 k-points, 2,542 empty bands, 100 eV screening cutoff): 96 s on 16 vCPUs (AMD EPYC).", "Our DFT code, DD-RSH-CAM single point, 2 runs (26 atoms, 24 k-points): 7.5 to 8.3 min each on 32 vCPUs (Intel Xeon).", "Our DFT code, DD-RSH-CAM's screened stand-in single point with band energies (26 atoms, 24 k-points, bands at 4 k-points): 7.5 min on 32 vCPUs (Intel Xeon).", "Our DFT code, r²SCAN single point (26 atoms, 20 k-points): 37 s on 4 vCPUs (Intel Xeon).", "Our DFT code, HSE06 single point with band energies (26 atoms, 24 k-points, bands at 4 k-points): 7.4 min on 32 vCPUs (Intel Xeon).", "Our DFT code, HSE06 single point (26 atoms, 24 k-points): 7.0 min on 32 vCPUs (Intel Xeon).", "Our DFT code, r²SCAN single point with band energies (26 atoms, 32 k-points, bands at 4 k-points): 84 s on 4 vCPUs (Intel Xeon).", "Our DFT code, r²SCAN DFPT Γ-point phonons, permittivity and Born charges with their ground state (26 atoms, 72 k-points, further k-points of its own for the field's response): 11 min on 16 vCPUs (Intel Xeon).", "pydefect, finite-size charge corrections, 14 runs: 2 s each on 4 vCPUs (AMD EPYC), summing to 28 s.", "Its runs, timed or not, include those on the perfect crystal, and the semilocal search for the defect's structures."]}}